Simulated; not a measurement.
{"formula": "Hf6RuZn5", "space_group": "Cmmm", "property": "Bader charges", "method": {"name": "r²SCAN, with Bader's analysis of the density", "program": "our DFT code", "known_error": "In our tests on over 100 crystals, our DFT code's and VASP's mean charges of an element differed by 0.01 e in the median, and by about 0.3 e at most, in perchlorates, where our DFT code's match a calculation with all the electrons."}, "notes": ["Sites are numbered by element in the order of the structure's list, and are given only where an element's atoms differ by 0.05 e or more.", "A Bader charge is not an oxidation state: in a salt it's usually smaller, and in an alloy it also counts how the atoms share the space.", "Our own script averages the atoms' charges, and gives any maximum of the density on a bond between two like atoms of a non-metal or metalloid to those atoms.", "Electrons between the atoms, as in an electride, count as an atom's unless the density has a maximum there.", "The values leave out spin–orbit coupling."], "values": {"mean_charges_e": {"Hf": 1.21, "Ru": -2.06, "Zn": -1.05}, "charges_of_unlike_sites_e": {"Hf1": 1.27, "Hf2": 1.19, "Zn1": -1.03, "Zn2": -0.97, "Zn3": -1.13}, "mean_basin_volumes_Å3": {"Hf": 15.7, "Ru": 24.0, "Zn": 18.4}}, "structure": {"cell": {"a": 4.624, "b": 13.861, "c": 6.562}, "sites": [["Hf", "4k", 0, 0, 0.2492], ["Hf", "8n", 0, 0.3353, 0.2474], ["Ru", "2b", 0.5, 0, 0], ["Zn", "2c", 0.5, 0, 0.5], ["Zn", "4i", 0, 0.1664, 0], ["Zn", "4j", 0, 0.1703, 0.5]], "relaxed_in": "r²SCAN", "starting_structure": "a calculated one from the Alexandria database"}, "ground_state": {"method": "r²SCAN", "program": "our DFT code", "energy_above_hull_meV_per_atom": 27, "magnetic_order": "none"}, "run_times": {"this_property": ["Our DFT code, r²SCAN single point with Bader charges (12 atoms, 432 k-points): 15 s on 16 vCPUs (AMD EPYC)."]}}